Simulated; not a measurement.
{"fragment": "BH2Cl", "formula": "BH2Cl", "face": "Rh(111)", "about": "Part of a network of reactions for the thermal atomic layer deposition of Rh on itself. The slab was cut from the crystal at rev-vdW-DF2's lattice (a = 3.811 Å), and is 6.6 Å thick, with its lowest 50% of atoms held. In rev-vdW-DF2's tests of this slab with Cl, CO and an adatom, a finer k-mesh than the energies' moved an energy of adsorption by up to 0.01 eV (0.6%), a wider cell (where the site was the same) by 0.04 eV (2.1%), and more held layers by 0.06 eV (3.0%), where the percentages are of those energies' mean size. The clean slab has no moment in rev-vdW-DF2, but r²SCAN+rVV10 has a magnetic state that is 3 meV an atom lower, which isn't used.", "method": "Plane-wave PAW DFT. rev-vdW-DF2 made the structures and vibrations, from starts that learned potentials proposed, and r²SCAN+rVV10, optB88-vdW and RPBE are single points on those structures. optB88-vdW is close kin to rev-vdW-DF2, so their agreement shows little, and RPBE has no dispersion, so it binds large fragments too weakly. A star marks what is adsorbed. Each fragment is alone in its cell on a clean face, where a film that grows is crowded and rough. Energies are electronic, with no zero-point energy unless they say so. The slab is Rh64, with its lowest 32 atoms held, in a cell of 1.01 nm² by 22.5 Å, with a dipole correction. Its k-mesh is 2×2 shifted for structures and 3×3 shifted for energies, which are extrapolated from a Gaussian smearing of 0.2 eV. Each energy had a search for lower electronic states. rev-vdW-DF2's also tested for a magnet, and the other methods have spin only where it found one. Free molecules and solids were relaxed in rev-vdW-DF2 too, in cells and meshes of their own, and each method has one cutoff for them and the slab. Atoms count as bonded within 1.22 times the sum of their covalent radii plus 0.1 Å, and hollows of different stacking aren't told apart. Wavenumbers are with the slab held still, so by the reduced mass the stretch of a bond to one of its atoms is too low, by up to about half where that atom is much the lighter.", "search": "The learned potential PET-MAD relaxed 40 starts, which were made by docking it at random sites. It then tried 16 changes to the lowest. Another learned potential relaxed 96 more starts. DFT relaxed 5 of the proposed structures. Its state came from none of those searches' starts, but from a second search or a saddle's descent.", "known_errors": ["Against 9 binding energies of H, O and small molecules on Ru, Rh and Ir, derived from measurements, the mean absolute error was 0.33 eV (29% of the mean size) in rev-vdW-DF2, 0.49 (43%) in r²SCAN+rVV10, 0.33 (29%) in optB88-vdW and 0.29 (25%) in RPBE. In rev-vdW-DF2, all of them were too strong. RPBE's error is mostly that of NH₃ and two alkanes, which it binds too weakly or not at all. In rev-vdW-DF2, 7 differences between them of over 0.2 eV (0.61 on average) were 25% off, and 100% had the right sign. So rev-vdW-DF2 missed our pass mark (0.2 eV and 25%, with differences under 50% off and 85% right in sign). Trends between faces are barely tested. No measured case had a halogen, a precursor or a large ligand, or was on Mo or a compound.", "A random 75 early fragments were searched again, about three times as hard and from another seed. In rev-vdW-DF2 that found a state over 0.1 eV lower (3% of a mean formation energy) in 6 of them, by at most 0.8 eV. The larger ones among them had had about 50 to 65 starts on PET-MAD, where later ones have 112."], "first_starts_that_became_something_else_on_PET-MAD": {"BCl* + 2 H*": 4, "BH* + Cl* + H*": 1}, "adsorption_energy_eV": {"reaction": "BH2Cl(g) → BH2Cl*", "rev-vdW-DF2": -2.28, "r²SCAN+rVV10": -2.69, "optB88-vdW": -2.07, "RPBE": -1.44, "range": "1.25 eV, 59% of their mean size (0.62 eV without RPBE)", "signs": "agree"}, "formation_energy_eV": {"reaction": "BH3(g) + HCl(g) → BH2Cl* + H2(g)", "rev-vdW-DF2": -3.23, "r²SCAN+rVV10": -3.63, "optB88-vdW": -3.03, "RPBE": -2.32, "range": "1.31 eV, 43% of their mean size (0.60 eV without RPBE)", "signs": "agree"}, "desorption": {"about": "Whole, by detailed balance with an ideal gas, assuming that every collision sticks with no barrier, on 15 sites a nm². It may react sooner. The adsorbate's atoms vibrate harmonically on a rigid slab, with imaginary modes and those under 50 cm⁻¹ raised to that, which understates the entropy of what is loosely bound.", "°C": [200, 300, 400], "rev-vdW-DF2_zero_point_change_on_adsorbing_eV": -0.03, "free_energy_of_adsorption_at_10_Pa_eV": {"rev-vdW-DF2": [-1.11, -0.85, -0.61], "r²SCAN+rVV10": [-1.51, -1.26, -1.01], "optB88-vdW": [-0.9, -0.65, -0.4], "RPBE": [-0.27, -0.02, 0.23]}, "log10_rate_constant_per_s": {"rev-vdW-DF2": [-7.7, -3.5, -0.6], "r²SCAN+rVV10": [-12.1, -7.1, -3.6], "optB88-vdW": [-5.5, -1.7, 1.0], "RPBE": [1.2, 3.9, 5.7], "range": [13.3, 11.0, 9.3], "range_without_RPBE": [6.6, 5.4, 4.6]}}, "in_rev-vdW-DF2": {"bonded": "B to 3 Rh; H to 1 Rh (×2); Cl to 1 Rh", "bonds_to_the_slab_Å": {"B1–Rh(s)": [2.11, 2.11, 2.19], "H2–Rh(s)": [1.7], "H3–Rh(s)": [1.7], "Cl4–Rh(s)": [2.63]}, "own_bonds_Å": {"B1–H2": 1.4, "B1–H3": 1.4, "B1–Cl4": 1.83}, "bader_charge_e": -0.09, "bader_charges_e": {"B1": 1.01, "H2": -0.26, "H3": -0.26, "Cl4": -0.57}, "work_function_eV": {"clean": 5.43, "with_it": 5.26}, "d_band_centre_of_the_bonded_atoms_when_clean_eV": -1.77, "largest_move_of_a_slab_atom_Å": 0.12, "wavenumbers_cm-1": "44 83 179 375 378 537 659 703 1031 1125 1682 1694", "structure_Å": "B1 0.00 0.00 1.49; H2 -0.12 1.37 1.77; H3 -1.24 -0.58 1.77; Cl4 1.19 -0.68 2.71; Rh(s) 1.46 -0.84 0.09; Rh(s) 0.05 1.57 0.09; Rh(s) -1.33 -0.83 0.09"}, "doubts": ["Some of these results are doubtful; see the notes after them."], "notes_on_the_results": {"doubts": ["In DFT 4 of its 5 starts didn't stay whole, and the lowest of those became BCl* + 2 H*, so this minimum may be a high and short-lived one, whose energy is no guide to how strongly the face binds it."]}, "run_times": ["a search for a fragment's poses with the learned potential PET-MAD (68 atoms): 136 s on 16 vCPUs (AMD EPYC).", "relaxations with a learned potential, and not DFT (68 atoms): 15 s on one shared H100.", "rev-vdW-DF2 relaxation of a slab, 6 runs (64 to 68 atoms): 27 to 940 s each on 16 vCPUs (AMD EPYC, Intel Xeon).", "rev-vdW-DF2 single point on a slab, with a search for lower electronic states, 3 runs (64 to 68 atoms): 21 to 414 s each on 16 vCPUs (AMD EPYC).", "r²SCAN+rVV10 single point on a slab, with a search for lower electronic states, 2 runs (64 to 68 atoms): 103 to 518 s each on 16 vCPUs (AMD EPYC, Intel Xeon).", "optB88-vdW single point on a slab, with a search for lower electronic states, 2 runs (64 to 68 atoms): 43 to 48 s each on 16 vCPUs (AMD EPYC).", "RPBE single point on a slab, with a search for lower electronic states, 2 runs (64 to 68 atoms): 26 to 134 s each on 16 vCPUs (AMD EPYC, Intel Xeon).", "rev-vdW-DF2 force constants of an adsorbate by finite differences in the DFT code (68 atoms): 322 s on 16 vCPUs (AMD EPYC)."]}